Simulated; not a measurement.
{"formula": "La2AgAu3Si4", "space_group": "P-4m2", "property": "relaxed structure and formation energy", "method": {"name": "r²SCAN", "program": "our DFT code", "known_error": "On alloys and other crystals with few anions or none in our tests, it missed measured formation enthalpies by 0.05 eV per atom and volumes by 1.5% on average. Its competing phases and elements may have used any of our builds. Put on one zero, their energies agreed within 0.13 meV per atom in nine of ten, but about one magnetic run in fifty ended in another state."}, "notes": ["A learned potential took the relaxation's first steps, and DFT finished it. No distortion of lower symmetry was looked for, except any that an order of spins or orbitals brings, so the crystal may be unstable against one.", "The values with spin–orbit coupling rest on a further run, with no atom moved. All the others leave it out. In our tests on six compounds, our DFT code and VASP differed by 0.01 eV per atom on average in the coupling's effect on the formation energy.", "The hull is built from a list of measured and predicted phases of these elements, in the same method. Most of those were relaxed by a learned potential and then loosely by DFT, which in a few left the potential's cell as it was.", "In our tests the cohesive energies of 22 transition metals missed by 0.4 eV per atom on average, and a compound carries its elements' errors in proportion.", "The states at the Fermi level are averaged over about 0.1 eV.", "A label such as Au1 counts that element's sites, in the structure's order.", "The formation energy is relative to double hcp La, fcc Ag, fcc Au and diamond Si.", "Our list of phases has no other structure of this formula, so none was compared."], "structure": {"cell": {"a": 4.399, "c": 10.225}, "sites": [["La", "2g", 0, 0.5, 0.2537], ["Ag", "1a", 0, 0, 0], ["Au", "1b", 0.5, 0.5, 0], ["Au", "2g", 0, 0.5, 0.6215], ["Si", "1c", 0.5, 0.5, 0.5], ["Si", "1d", 0, 0, 0.5], ["Si", "2g", 0, 0.5, 0.8647]], "relaxed_in": "r²SCAN", "before_relaxation": {"source": "a calculated one from the Alexandria database", "space_group": "P-4m2", "cell": {"a": 4.413, "c": 10.285}, "sites": [["La", "2g", 0, 0.5, 0.2542], ["Ag", "1a", 0, 0, 0], ["Au", "1b", 0.5, 0.5, 0], ["Au", "2g", 0, 0.5, 0.6223], ["Si", "1c", 0.5, 0.5, 0.5], ["Si", "1d", 0, 0, 0.5], ["Si", "2g", 0, 0.5, 0.8647]]}}, "values": {"formation_energy_eV_per_atom": -0.612, "energy_above_hull_meV_per_atom": 38, "cohesive_energy_eV_per_atom": 4.58, "band_gap_eV": 0.0, "states_at_fermi_level_per_eV_per_atom": 0.28, "unenhanced_sommerfeld_coefficient_mJ_per_K2_per_mol_of_atoms": 0.67, "density_g_per_cm3": 9.14, "volume_Å3_per_atom": 19.79, "magnetic_order": "none", "formation_energy_with_spin_orbit_eV_per_atom": -0.64, "band_gap_with_spin_orbit_eV": 0.0, "states_at_fermi_level_with_spin_orbit_per_eV_per_atom": 0.29, "dimensions_of_bonding": 3, "is_polar": false, "nearest_neighbours_Å": {"Au–Si": 2.49, "Ag–Si": 2.6, "La–Si": 3.34}, "neighbours": {"La": "8 Si at 3.34 Å, 6 Au (4 at 3.36 and 2 at 3.40 Å) and 2 Ag at 3.40 Å [1 more Si at 3.98 Å]", "Ag": "4 Si at 2.60 Å, 4 Au at 3.11 Å and 4 La at 3.40 Å", "Au1": "4 Si at 2.60 Å, 4 Ag at 3.11 Å and 4 La at 3.40 Å", "Au2": "5 Si (1 at 2.49 and 4 at 2.53 Å) and 4 La at 3.36 Å", "Si1 and Si2": "4 Au at 2.53 Å, 4 Si at 3.11 Å and 4 La at 3.34 Å", "Si3": "3 Au (1 at 2.49 and 2 at 2.60 Å), 2 Ag at 2.60 Å and 4 La at 3.34 Å [1 more La at 3.98 Å]"}, "shortest_distances_of_other_pairs_Å": {"Au–Au": 3.98}, "lowest_mixture_of_other_formulas": [{"formula": "LaAu2Si2", "space_group": "I4/mmm", "share_of_atoms": 0.5, "formation_energy_eV_per_atom": -0.693, "structure_is_from": "the Materials Project"}, {"formula": "LaAgAuSi2", "space_group": "I-4m2", "share_of_atoms": 0.5, "formation_energy_eV_per_atom": -0.606, "structure_is_from": "OQMD"}], "energy_above_that_mixture_meV_per_atom": 38}, "notes_on_the_results": {"notes": ["No lower state came from starting with parallel spins."]}, "run_times": {"relaxation_and_ground_state": ["The learned potential PET-MAD, first guess at the structure, which DFT may not use (10 atoms): 15 s on 4 vCPUs (AMD EPYC).", "Our DFT code, r²SCAN single point, 5 runs (10 atoms): from 13 s (192 k-points, light settings) to 23 s (432 k-points) on 4 vCPUs (AMD EPYC), summing to 92 s.", "Our DFT code, r²SCAN relaxation (10 atoms, 196 k-points, 5 steps): 30 s on 4 vCPUs (AMD EPYC).", "Our DFT code, r²SCAN relaxation (10 atoms, 432 k-points, 4 steps): 13 s on 16 vCPUs (AMD EPYC).", "Our DFT code, r²SCAN single point with band energies (10 atoms, 256 k-points, bands at 115 k-points): 16 s on 16 vCPUs (AMD EPYC).", "Our DFT code, r²SCAN single point with density of states (10 atoms, 147 k-points, 1,176-point k-mesh for the density of states): 11 s on 16 vCPUs (AMD EPYC).", "Our DFT code, r²SCAN+SOC single point with density of states (10 atoms, 147 k-points, 1,176-point k-mesh for the density of states): 40 s on 16 vCPUs (AMD EPYC).", "Together these used 30 vCPU-minutes."]}}